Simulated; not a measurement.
{"formula": "Cs2SnAsH", "space_group": "P2_1/m", "property": "orbital make-up of the electronic states", "method": {"name": "r²SCAN+rVV10, with Löwdin's projections of the states", "program": "our DFT code", "known_error": "In our tests on 61 crystals, our DFT code and VASP agreed within 0.05 eV on a centre and 1 point on a share nine times in ten, but another choice of orbitals often changes a share by 10 to 60% of itself, and typically moves a centre by 0.1 eV, or by 0.3 for an early metal's d and 0.7 for a metal's p."}, "notes": ["Our DFT code projects the states on free atoms' orbitals, made orthogonal by Löwdin's method, and our own script averages over energy, so counts and shares are approximate.", "A shell's centre is the mean energy of the middle 80% of its filled states, over all its element's atoms, and its marks are the means around their 10% and 90% points. Its count includes its share of the bonds, so a formally empty shell has one too.", "Energies are from the valence-band top, and states are counted down to −12 eV, or −17 for Cs 5p, Sn 5s, Sn 5p, As 4s and As 4p. A shell may have gaps between its marks, so its centre is a mean and needn't be a level. Weight in a distant band can pull a mark far out, and the centre too.", "The shares of the highest filled and the lowest empty state are means over any states that are degenerate with them. Those within 0.3 eV can differ, since a flatter band nearby can outweigh that state.", "The rest of the states lies in shells that aren't named, such as most elements' outer s, or in no orbital, as between the atoms. Most metals' empty p shells aren't projected on, so their neighbours' counts and shares take in part of that weight.", "The empty d shell of Cs isn't projected on, so the other atoms' shares take in part of that weight.", "These states are calculated without spin–orbit coupling, which would split Cs 5p and Sn 5p."], "caution": "The crystal's structure or ground state is in some doubt; see the notes after the results.", "values": {"filled_shells": {"Cs 5p": {"electrons_per_atom": 5.9, "centre_eV": -9.76, "lower_mark_eV": -10.3, "upper_mark_eV": -9.4}, "Sn 5s": {"electrons_per_atom": 1.6, "centre_eV": -6.77, "lower_mark_eV": -10.7, "upper_mark_eV": -1.9}, "Sn 5p": {"electrons_per_atom": 2.6, "centre_eV": null, "lower_mark_eV": null, "upper_mark_eV": -0.8}, "As 4s": {"electrons_per_atom": 1.7, "centre_eV": -9.9, "lower_mark_eV": -11.2, "upper_mark_eV": -6.2}, "As 4p": {"electrons_per_atom": 4.1, "centre_eV": -1.62, "lower_mark_eV": -4.6, "upper_mark_eV": -0.5}, "H 1s": {"electrons_per_atom": 1.3, "centre_eV": -4.63, "lower_mark_eV": -8.5, "upper_mark_eV": -1.7}}, "shares_within_0.3_eV_of_the_valence_band_top_percent": {"As 4p": 54, "Sn 5p": 20, "H 1s": 9, "Sn 5s": 5, "the rest": 12}, "shares_within_0.3_eV_of_the_conduction_band_bottom_percent": {"Sn 5p": 28, "As 4p": 16, "As 4s": 10, "Sn 5s": 10, "H 1s": 1, "the rest": 36}, "shares_of_the_highest_filled_state_percent": {"As 4p": 56, "Sn 5p": 20, "H 1s": 10, "Sn 5s": 6, "the rest": 9}, "shares_of_the_lowest_empty_state_percent": {"Sn 5p": 26, "As 4p": 14, "As 4s": 12, "Sn 5s": 12, "the rest": 36}}, "structure": {"cell": {"a": 7.196, "b": 4.229, "c": 11.377, "beta": 99.56}, "sites": [["Cs", "2e", 0.2074, 0.25, 0.4026], ["Cs", "2e", 0.7189, 0.25, 0.9438], ["Sn", "2e", 0.6889, 0.25, 0.3028], ["As", "2e", 0.1564, 0.25, 0.795], ["H", "2e", 0.4581, 0.25, 0.2048]], "relaxed_in": "r²SCAN+rVV10", "starting_structure": "a calculated one from the Alexandria database"}, "ground_state": {"method": "r²SCAN+rVV10", "program": "our DFT code", "energy_above_hull_meV_per_atom": 1, "magnetic_order": "none"}, "notes_on_the_results": {"notes": ["Part of Sn 5p lies far down, among the s bands, which pull its lower mark down to −8.3 eV, and can pull its centre too, which comes out at −2.71 eV, so neither is given as a value.", "The highest energy at which Cs 5p holds most of the states is −9.26 eV, and the next band begins 1.60 eV above that.", "The remaining notes are on the crystal's structure and ground state.", "At its size, the gap in r²SCAN+rVV10 is typically 20 to 40% too narrow, by our tests, and can be under half the real one."]}, "run_times": {"this_property": ["Our DFT code, r²SCAN+rVV10 single point with density of states (10 atoms, 84 k-points, 520-point k-mesh for the density of states): 17 s on 16 vCPUs (AMD EPYC)."]}}